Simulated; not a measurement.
{"formula": "CrTeS", "space_group": "F-43m", "property": "electric field gradients and quadrupole couplings", "method": {"name": "r²SCAN", "program": "dft", "known_error": "In our tests on 74 crystals, none a known magnet or with a U, 83 quadrupole couplings lay typically 10% from the measured ones, but small ones can be far off, and in four salts with nearly degenerate d orbitals Fe's Mössbauer splittings were mostly 1.6 to 3 times too large."}, "notes": ["The gradients are for atoms at rest. Vzz is the tensor's principal value of largest size. A coupling is the size of eQVzz/h, for the isotope's tabulated quadrupole moment Q (Stone, IAEA, INDC(NDS)-0833, 2021).", "Spin–orbit coupling is left out, which can move the gradients at and beside Te. In our tests it moved some heavy elements' by next to nothing, and Bi's in Bi₂Se₃ by over half.", "The gradients are those of the magnetic state, whose order, uneven filling of the orbitals or slight distortion can give a site a gradient or an asymmetry that the structure's symmetry forbids. Where it makes a site's atoms differ, the largest is given. An NQR line leaves out the hyperfine field of that order, which would split it.", "The remaining notes are on the crystal's structure and ground state.", "Without a U, r²SCAN can turn an insulating sulfide or selenide with moments into a metal, as r²SCAN did GaV₄S₈ in our tests, though most such metals had no gap in HSE06 either.", "r²SCAN can give a metal moments that are too large, or that the real one lacks, and can choose the wrong order."], "caution": "Some of these results are doubtful; see the notes after them.", "structure": {"cell": {"a": 10.275}, "sites": [["Cr", "16e", 0.1058, 0.1058, 0.1058], ["Te", "16e", 0.3706, 0.3706, 0.3706], ["S", "16e", 0.8807, 0.8807, 0.8807]], "relaxed_in": "r²SCAN", "starting_structure": "a calculated one from the Open Quantum Materials Database"}, "values": {"sites": {"Cr": {"Vzz_1e21_V_per_m2": -1.89, "asymmetry": 0.16, "isotope": "53Cr", "quadrupole_coupling_size_MHz": 6.87, "highest_NQR_line_MHz": 3.45}, "Te": {"Vzz_1e21_V_per_m2": 18.2, "asymmetry": 0.1}, "S": {"Vzz_1e21_V_per_m2": -3.75, "asymmetry": 0.76, "Vzz_axis": "along ⟨111⟩", "isotope": "33S", "quadrupole_coupling_size_MHz": 6.29, "highest_NQR_line_MHz": 3.43}}}, "ground_state": {"method": "r²SCAN", "program": "dft", "energy_above_hull_meV_per_atom": 125, "magnetic_order": "antiferromagnetic"}, "notes_on_the_results": {"notes": ["By Löwdin's projections, S's p orbital along the axis of Vzz holds 1.59 electrons, and the two across it 1.48 each on average. These counts move charge from anions to cations, so they compare only between sites with like neighbours, and to about 0.03 electron. In our tests an imbalance of under 0.2 electron followed the gradient poorly.", "At Cr and Te, a coarser mesh of k-points may change the gradient by up to a quarter, or by 0.04 × 10²¹ V/m² where it is small.", "The remaining notes are on the crystal's structure and ground state.", "In its magnetic order, a distortion strains the crystal by up to 1.1% and shifts atoms by up to 0.03 Å, which is averaged out in the structure that is given."]}, "run_times": {"this_property": ["r²SCAN single point with electric field gradients, 2 runs (24 atoms, spin-polarised): 50 s (245 k-points) and 92 s (384 k-points) on 16 vCPUs (AMD EPYC).", "r²SCAN single point (24 atoms, 245 k-points, spin-polarised): 66 s on 16 vCPUs (AMD EPYC).", "Together these used 55 vCPU-minutes."]}}